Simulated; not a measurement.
{"formula": "AgZn4Al", "space_group": "C2/c", "property": "optical response and colour of a metal", "method": {"name": "r²SCAN", "program": "dft", "known_error": "In our tests on 21 metals, its reflectance near 633 nm missed the measured one by 4 percentage points in the median, but by 19 to 28 in copper, TiN and AuAl₂, and in an earlier test by 38 in VN."}, "notes": ["The spectrum is that of independent particles, without local fields or spin–orbit coupling. The free electrons' damping isn't calculated, but taken as 0.1 eV. The transitions between bands are smeared by 0.1 eV, and their lifetimes, which would smooth peaks and dips, are left out.", "A reflectance is a flat surface's at normal incidence, and the colour is that of its mirror reflection in daylight. They and ε are means over polarisations. The film is free-standing and has that mean ε, and the sunlight is AM1.5G. The sphere is far smaller than the wavelength, and a value for a range is a mean over photon energy.", "The lowest plasmon is taken as the first energy at which ε₁ rises through zero with an ε₂ under 2, or under 5 if that zero is sharp. The strongest peak of energy loss can lie far higher. Over 8 eV ε₁ often grazes zero, so the plasmon can be many eV wide, and another zero could have counted. Its energy hasn't been tested against measurement."], "values": {"unscreened_plasma_energy_of_free_electrons_eV": 7.21, "least_unscreened_plasma_energy_over_polarisations_eV": 6.82, "polarisation_of_plasmon_and_onset": "in the direction in which the crystal conducts best", "lowest_plasmon_eV": 11.84, "interband_onset_eV": null, "reflectance_percent": {"450 nm": 79, "550 nm": 75, "633 nm": 73, "650 nm": 73}, "permittivity_at_633_nm": {"ε1": -18, "ε2": 40}, "interband_ε2": {"0.5 eV": 49, "0.75 eV": 38, "1 eV": 39, "1.25 eV": 43, "1.5 eV": 41, "2 eV": 39, "3 eV": 13, "5 eV": 2.5}, "plasmonic_quality_−ε1/ε2_at_633_nm": 0.45, "colour_CIELAB": {"L*": 89, "a*": 0, "b*": -3, "C*": 3}, "sunlight_absorbed_by_an_opaque_piece_percent": 24, "daylight_through_a_10_nm_film_percent": 10, "width_of_hyperbolic_range_eV": 0.0, "absorption_of_a_small_sphere_in_water_um2_per_um3": {"400 to 700 nm": 6.4, "700 to 1350 nm": 3.0}, "mean_interband_ε2_from_800_to_2500_nm": 41}, "structure": {"cell": {"a": 7.959, "b": 5.278, "c": 9.204, "beta": 106.91}, "sites": [["Ag", "4e", 0, 0.6427, 0.25], ["Zn", "8f", 0.0854, 0.2621, 0.4942], ["Zn", "8f", 0.1633, 0.1305, 0.2509], ["Al", "4c", 0.25, 0.25, 0]], "relaxed_in": "r²SCAN", "starting_structure": "a calculated one from the Alexandria database"}, "ground_state": {"method": "r²SCAN", "program": "dft", "energy_above_hull_meV_per_atom": 50, "magnetic_order": "none"}, "notes_on_the_results": {"notes": ["The free electrons' plasma energy is 7.21 eV (7.6 along b, 7.2 at 37° from c and 6.8 at 21° from a). The plasmon is given for light polarised in the direction in which the crystal conducts best. With the transitions between bands, the lowest plasmon lies at 11.84 eV, where that polarisation's ε₁ rises through zero and ε₂, with the free electrons' part, is 0.93.", "For light polarised in the direction in which the crystal conducts best, the ε₂ of the transitions between bands is already over 1 at 0.3 eV, the lowest energy that is looked at, so no onset is given. A clear window, in which it stays under 1 just above the plasmon, is looked for only where the plasmon lies under 5 eV.", "At 633 nm, by axis, ε is −27 + 29i along b, −24 + 46i perpendicular to the ab plane and −2.7 + 46i along a. Depending on the polarisation, the reflectance runs from 67 to 78%, a contrast of 11 points.", "The absorption of a small sphere of it in water has no strong, clear peak between 0.5 and 5 eV, but rises to 96 μm² per μm³ by 5 eV. The sphere's plasmon needs ε₁ near −3.5 and a small ε₂.", "From 1.41 eV to 1.91 eV, ε₁ is negative for one polarisation and positive for another, and that is the widest of several such stretches. But to count as hyperbolic it has to be larger in size than ε₂ in both, and no such range is 0.05 eV wide. Within that stretch it comes nearest at 1.56 eV, where ε is −37 + 42i along b and 6.4 + 33i at 5° from a."]}, "run_times": {"this_property": ["r²SCAN single point with independent-particle optics (12 atoms, 324 k-points, 129 bands, k·p interpolation between the k-points): 69 s on 16 vCPUs (AMD EPYC)."]}}